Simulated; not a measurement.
{"formula": "Ba4Au3Si20", "space_group": "Pm-3n", "property": "surface energy and work function", "of": {"face": "(1 0 0)", "terminations": ["2 Si, with 4 Si at 1.27 Å beneath it as cut", "2 Si, with BaAu at 0.57 Å and 4 Si at 1.27 Å beneath it as cut"]}, "method": {"name": "r²SCAN on a slab", "program": "dft", "known_error": "In our r²SCAN tests, work functions were 0.2 eV too low on average and up to 0.7 (37 faces of 16 crystals), and five elements' mean surface energies within 21% of measurement; compounds' are untested."}, "notes": ["The surface stress is rough: in our test on one face of a metal, it went from 0.8 to 1.9 N/m with the mesh and the thickness.", "The cut isn't flat, but goes round some atoms.", "The cut breaks 27.4 Ba–Si (3.53 to 4.04 Å), 5.5 Au–Si (2.47 Å), 3.7 Ba–Au (3.70 Å) and 3.7 Si–Si (2.40 Å) bonds per nm², for the two new faces together.", "The slab's two sides differ, so its energy and stress are their means, and any pair of numbers is in the order of the terminations.", "The slab is bare and stoichiometric. A learned potential (PET-OMat) chose its cut and starting positions, from which r²SCAN relaxed it, with its middle held. A reconstruction may have been missed, and no other thickness was tried.", "The values leave out spin–orbit coupling."], "structure": {"cell": {"a": 10.456}, "sites": [["Ba", "2a", 0, 0, 0], ["Ba", "6c", 0.25, 0, 0.5], ["Au", "6d", 0.25, 0.5, 0], ["Si", "16i", 0.1837, 0.1837, 0.1837], ["Si", "24k", 0, 0.1172, 0.3049]], "relaxed_in": "r²SCAN", "starting_structure": "a calculated one from the Materials Project", "slab": {"atoms": 54, "thickness_A": 10.5, "surface_cell": {"a": 10.46, "b": 10.46, "gamma": 90.0}}}, "values": {"mean_surface_energy_J_per_m2": 1.11, "work_function_eV": [4.42, 3.81], "mean_tensile_surface_stress_averaged_over_directions_N_per_m": -0.1, "outer_atoms_move_out_from_slab_middle_A": [{"Si": -0.25}, {"Si": -0.26}]}, "ground_state": {"method": "r²SCAN", "program": "dft", "energy_above_hull_meV_per_atom": 0, "magnetic_order": "none"}, "notes_on_the_results": {"notes": ["Another cut of this face gives 1.03 J/m², as the mean of its two sides."]}, "run_times": {"this_property": ["The learned potential PET-OMat, first guess at the structure, which DFT may not use (54 atoms): 8 s on 4 vCPUs (Intel Xeon).", "The learned potential PET-OMat, screening and relaxations of candidate slabs, 4 runs: from 2.0 min (at most 112 atoms, 1 face) to 3.9 min (at most 200 atoms, 3 faces) on 16 vCPUs (AMD EPYC), summing to 12 min.", "r²SCAN relaxation in a fixed cell, 5 runs (cell with vacuum): from 72 s (54 atoms, 16 k-points, 5 steps) to 3.4 min (108 atoms, 12 k-points, 8 steps) on 16 vCPUs (AMD EPYC), summing to 11 min.", "r²SCAN single point, 7 runs: from 72 s (54 atoms, 176 k-points) to 3.2 min (108 atoms, 24 k-points, cell with vacuum) on 16 vCPUs (AMD EPYC), summing to 13 min.", "r²SCAN single point (54 atoms, 252 k-points): 5.3 min on 4 vCPUs (Intel Xeon Platinum 8124M).", "Together these used 10 vCPU-hours.", "These runs were for 5 cuts of its faces together."]}}